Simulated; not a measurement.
{"material": "Ba₀.₅Sr₀.₅HfO₃/BiScO₃ on BaSnO₃(001)", "family": "junctions of perovskite oxides", "design": {"substrate": "BaSnO3", "face": "001", "first": "Ba0.5Sr0.5HfO3", "second": "BiScO3"}, "junction": "Ba₀.₅Sr₀.₅HfO₃/BiScO₃ on BaSnO₃(001)", "structure": "perovskite", "substrate": "BaSnO₃", "face": "(001)", "method": {"program": "dft", "version": "0.2.0 for most permittivities and relaxations of superlattices", "settings": "PAW at 520 eV. Each layer is relaxed in r²SCAN as a strained bulk crystal. Its band edges are those of a dielectric-dependent hybrid, which is PBE0 with its share of exact exchange set once to the inverse of the layer's electronic permittivity in r²SCAN. r²SCAN adds the shifts from a finer k-mesh and from spin–orbit coupling. The potentials at the atoms of an r²SCAN superlattice line up the two layers, whose middles are held while the interfaces relax, and the barriers are the mean of its two interfaces'."}, "check_against_measurements": {"summary": "The barrier for holes was compared with five measured junctions (Schafranek et al., 2011; Treske et al., 2015; Baniecki et al., 2017; Kim et al., 2019; Hoffmann et al., 2026), which are too few for a verdict. Two of the five are photoemission values that their authors think 0.3 and 0.4 eV too small, and two more junctions were left out since laboratories disagree. Its mean error was 0.58 eV in a value, more than the measured values' mean size of 0.34 eV, and 0.43 eV in a change between two junctions, which beats predicting no change (0.73 eV) only through one of the five. Two barriers calculated as 1.1 eV were measured as 0.16 and 0.30 eV, and one calculated as −0.54 eV as 0.15 eV. HSE06, which hadn't been chosen beforehand, did better on the same five, with 0.37 eV in a value and 0.16 eV in a change. The barrier for electrons did worse than predicting no change, with a mean error of 1.2 eV on six junctions, whose values were derived from valence offsets and gaps, or from tunnelling fits that their authors call underestimates (Kim et al., 2017 and 2019; Cho et al., 2021). Alloys and the gaps are unchecked.", "properties": {"barrier for holes": {"bar": "missed, with too few cases, an error in a change of 0.43 eV, against a bar of 0.35 and 0.73 for predicting no change, and an error in a value of 0.58 eV, against a bar of 0.17", "least_change_taken_as_resolved": "0.75 eV"}}, "failed": {"barrier for electrons": "an error in a change of 0.83 eV, against a bar of 0.13 and 0.27 for predicting no change"}}, "warnings": "An alloy is one small ordered cell, the interfaces are undoped, and the atoms don't vibrate. Whether a layer could be grown, or would relax its strain, separate or take another structure, is untested. Each bulk layer keeps a centre of inversion, so a ferroelectric is calculated unpolarised. The superlattice's free planes can polarise. In five junctions with a titanate, barring their moves in the plane changed the r²SCAN line-up by up to 0.05 eV. Relaxed in the DFT code's r²SCAN, eleven alloys' lattice constants lay from 0.1% below to 0.8% above the interpolated ones, so an alloy's strains can be out by that much. Two B cations in equal amounts are in rock-salt order, whose gap may be far from a random alloy's. The layers share an AO plane at one interface and a BO₂ plane at the other, and the barriers are the mean of the two. Those planes leave no charge even where the cations' valences differ, so any electron gas is left out.", "definitions": "The barrier for electrons is the second layer's conduction edge less the first's, and that for holes is the first's valence edge less the second's. Of the four methods, the last is the result, and the only one that the check against measurements speaks of. The substrate only sets the lattice in the plane. Strain is positive under tension, against a lattice that in an alloy is interpolated linearly between calculated ones.", "barriers_from_the_first_layer_into_the_second_eV": {"r²SCAN": {"electrons": -0.784, "holes": -0.444}, "HSE06": {"electrons": -0.893, "holes": -0.715}, "dielectric-dependent hybrid": {"electrons": -1.108, "holes": -1.031}, "that hybrid with spin–orbit coupling": {"electrons": -1.577, "holes": -1.001}}, "calculated_alignment": "straddling (type I)", "layers": [{"material": "Ba₀.₅Sr₀.₅HfO₃", "is_an_ordered_model_of_an_alloy": true, "strains_along_the_cell_vectors_in_the_plane_percent": [-0.03, -0.03], "principal_strains_in_the_plane_percent": [-0.03, -0.03], "strain_along_the_growth_percent": 0.08, "mean_bonds_A": {"Hf–O": 2.082}, "mean_B_O_B_angles_degrees": {"in the plane": 167.5, "across the plane": 164.3}, "electronic_permittivity_r2scan": 4.21, "share_of_exact_exchange": 0.237, "orbitals_of_the_edges_r2scan": {"valence": {"O 2p": 0.997}, "conduction": {"O 2p": 0.016, "Hf 5d": 0.983}}, "gap_eV": {"r²SCAN": 4.417, "HSE06": 5.423, "dielectric-dependent hybrid": 6.057, "that hybrid with spin–orbit coupling": 6.001}, "structure_before_relaxing_A": {"symbols": ["O", "O", "O", "O", "O", "O", "O", "O", "O", "O", "O", "O", "Hf", "Hf", "Hf", "Hf", "Ba", "Sr", "Ba", "Sr"], "cell": [[5.842, 0.0, 0.0], [0.0, 5.842, 0.0], [0.0, 0.0, 8.265697]], "positions": [[1.31445, 1.60655, -0.206659], [4.23545, 1.31445, 0.206659], [1.60655, 4.52755, -0.206659], [4.52755, 4.23545, 0.206659], [0.292077, 0.0, 2.066424], [2.628923, 2.921, 2.066424], [1.31445, 1.60655, 4.339508], [4.23545, 1.31445, 3.92619], [1.60655, 4.52755, 4.339508], [4.52755, 4.23545, 3.92619], [-0.292077, 0.0, 6.199273], [3.213077, 2.921, 6.199273], [0.0, 0.0, 0.0], [2.921, 2.921, 0.0], [0.0, 0.0, 4.132849], [2.921, 2.921, 4.132849], [2.921, 0.0, 2.066424], [0.0, 2.921, 2.066424], [2.921, 0.0, 6.199273], [0.0, 2.921, 6.199273]]}, "structure_after_relaxing_A": {"symbols": ["O", "O", "O", "O", "O", "O", "O", "O", "O", "O", "O", "O", "Hf", "Hf", "Hf", "Hf", "Ba", "Sr", "Ba", "Sr"], "cell": [[5.842, 0.0, 0.0], [0.0, 5.842, 0.0], [0.0, 0.0, 8.270859]], "positions": [[1.337206, 1.583802, 7.99676], [4.291585, 1.370585, 0.001467], [1.550415, 4.471415, 8.269392], [4.504794, 4.258198, 0.2741], [0.160737, 0.234416, 2.067715], [2.68478, 2.762087, 2.067715], [1.337206, 1.583802, 4.409529], [4.291585, 1.370585, 4.133962], [1.550415, 4.471415, 4.136897], [4.504794, 4.258198, 3.86133], [5.681263, -0.234416, 6.203144], [3.15722, 3.079913, 6.203144], [0.0, -0.0, -0.0], [2.921, 2.921, -0.0], [0.0, -0.0, 4.13543], [2.921, 2.921, 4.13543], [2.948728, -0.027912, 2.067715], [0.038755, 2.88134, 2.067715], [2.893272, 0.027912, 6.203144], [-0.038755, 2.96066, 6.203144]]}}, {"material": "BiScO₃", "is_an_ordered_model_of_an_alloy": false, "strains_along_the_cell_vectors_in_the_plane_percent": [2.55, 2.55], "principal_strains_in_the_plane_percent": [2.55, 2.55], "strain_along_the_growth_percent": -2.21, "mean_bonds_A": {"Sc–O": 2.147}, "mean_B_O_B_angles_degrees": {"in the plane": 144.0, "across the plane": 139.9}, "electronic_permittivity_r2scan": 6.05, "share_of_exact_exchange": 0.165, "orbitals_of_the_edges_r2scan": {"valence": {"O 2p": 0.749, "Sc 3d": 0.029, "Bi 6s": 0.18, "Bi 6p": 0.033}, "conduction": {"O 2s": 0.136, "O 2p": 0.133, "Sc 3s": 0.005, "Sc 4s": 0.019, "Sc 3d": 0.177, "Bi 6p": 0.529}}, "gap_eV": {"r²SCAN": 3.189, "HSE06": 3.815, "dielectric-dependent hybrid": 3.918, "that hybrid with spin–orbit coupling": 3.422}, "structure_before_relaxing_A": {"symbols": ["O", "O", "O", "O", "O", "O", "O", "O", "O", "O", "O", "O", "Sc", "Sc", "Sc", "Sc", "Bi", "Bi", "Bi", "Bi"], "cell": [[5.842, 0.0, 0.0], [0.0, 5.842, 0.0], [0.0, 0.0, 7.936411]], "positions": [[1.31445, 1.60655, -0.198405], [4.23545, 1.31445, 0.198405], [1.60655, 4.52755, -0.198405], [4.52755, 4.23545, 0.198405], [0.292108, 0.0, 1.984103], [2.628892, 2.921, 1.984103], [1.31445, 1.60655, 4.16661], [4.23545, 1.31445, 3.769801], [1.60655, 4.52755, 4.16661], [4.52755, 4.23545, 3.769801], [-0.292108, 0.0, 5.952308], [3.213108, 2.921, 5.952308], [0.0, 0.0, 0.0], [2.921, 2.921, 0.0], [0.0, 0.0, 3.968206], [2.921, 2.921, 3.968206], [2.921, 0.0, 1.984103], [0.0, 2.921, 1.984103], [2.921, 0.0, 5.952308], [0.0, 2.921, 5.952308]]}, "structure_after_relaxing_A": {"symbols": ["O", "O", "O", "O", "O", "O", "O", "O", "O", "O", "O", "O", "Sc", "Sc", "Sc", "Sc", "Bi", "Bi", "Bi", "Bi"], "cell": [[5.842, 0.0, 0.0], [0.0, 5.842, 0.0], [0.0, 0.0, 7.87932]], "positions": [[1.084168, 1.804704, 7.441636], [4.005168, 1.116296, 0.437684], [1.836832, 4.725704, 7.441636], [4.757832, 4.037296, 0.437684], [0.693341, 0.191885, 1.96983], [2.227659, 3.112885, 1.96983], [1.084168, 1.804704, 4.377344], [4.005168, 1.116296, 3.501976], [1.836832, 4.725704, 4.377344], [4.757832, 4.037296, 3.501976], [5.148659, -0.191885, 5.90949], [3.614341, 2.729115, 5.90949], [-0.0, -0.0, -0.0], [2.921, 2.921, -0.0], [0.0, -0.0, 3.93966], [2.921, 2.921, 3.93966], [2.949501, -0.191615, 1.96983], [-0.028501, 2.729385, 1.96983], [2.892499, 0.191615, 5.90949], [0.028501, 3.112615, 5.90949]]}}], "superlattice": {"thicknesses_A": {"Ba₀.₅Sr₀.₅HfO₃": 22.7, "BiScO₃": 25.6}, "atoms_held": [1, 3, 6, 8, 11, 14, 17, 20, 23, 26, 29, 31, 34, 36, 39, 42, 45, 48, 51, 53, 56, 59, 63, 66, 70, 73, 76, 79, 82, 85, 89, 92, 95, 98, 102, 105, 108, 111, 115, 118], "structure_before_relaxing_A": {"symbols": ["O", "O", "O", "O", "O", "O", "O", "O", "O", "O", "O", "O", "O", "O", "O", "O", "O", "O", "O", "O", "O", "O", "O", "O", "O", "O", "O", "O", "O", "O", "O", "O", "O", "Hf", "Hf", "Hf", "Hf", "Hf", "Hf", "Hf", "Hf", "Hf", "Hf", "Hf", "Ba", "Ba", "Ba", "Sr", "Sr", "Sr", "Ba", "Ba", "Sr", "Sr", "Sr", "O", "O", "O", "O", "O", "O", "O", "O", "O", "O", "O", "O", "O", "O", "O", "O", "O", "O", "O", "O", "O", "O", "O", "O", "O", "O", "O", "O", "O", "O", "O", "O", "O", "O", "O", "O", "O", "O", "O", "Sc", "Sc", "Sc", "Sc", "Sc", "Sc", "Sc", "Sc", "Sc", "Sc", "Sc", "Sc", "Sc", "Bi", "Bi", "Bi", "Bi", "Bi", "Bi", "Bi", "Bi", "Bi", "Bi", "Bi", "Bi", "Bi"], "cell": [[5.842, 0.0, 0.0], [0.0, 5.842, 0.0], [0.0, 0.0, 48.352652]], "positions": [[1.337206, 1.583802, 48.078553], [1.337206, 1.583802, 7.99676], [1.337206, 1.583802, 16.267619], [4.291585, 1.370585, 8.272326], [4.291585, 1.370585, 16.543185], [1.550415, 4.471415, 48.351185], [1.550415, 4.471415, 8.269392], [1.550415, 4.471415, 16.540251], [4.504794, 4.258198, 8.544959], [4.504794, 4.258198, 16.815818], [0.160737, 0.234416, 2.067715], [0.160737, 0.234416, 10.338574], [0.160737, 0.234416, 18.609433], [2.68478, 2.762087, 2.067715], [2.68478, 2.762087, 10.338574], [2.68478, 2.762087, 18.609433], [1.337206, 1.583802, 4.409529], [1.337206, 1.583802, 12.680388], [1.337206, 1.583802, 20.951247], [4.291585, 1.370585, 4.133962], [4.291585, 1.370585, 12.404821], [4.291585, 1.370585, 20.67568], [1.550415, 4.471415, 4.136897], [1.550415, 4.471415, 12.407756], [1.550415, 4.471415, 20.678615], [4.504794, 4.258198, 3.86133], [4.504794, 4.258198, 12.132189], [4.504794, 4.258198, 20.403048], [5.681263, 5.607584, 6.203144], [5.681263, 5.607584, 14.474003], [3.15722, 3.079913, 6.203144], [3.15722, 3.079913, 14.474003], [3.15722, 3.079913, 22.744862], [-0.0, -0.0, -0.0], [-0.0, -0.0, 8.270859], [-0.0, -0.0, 16.541718], [2.921, 2.921, 8.270859], [2.921, 2.921, 16.541718], [-0.0, -0.0, 4.13543], [-0.0, -0.0, 12.406289], [-0.0, -0.0, 20.677148], [2.921, 2.921, 4.13543], [2.921, 2.921, 12.406289], [2.921, 2.921, 20.677148], [2.948728, 5.814088, 2.067715], [2.948728, 5.814088, 10.338574], [2.948728, 5.814088, 18.609433], [0.038755, 2.88134, 2.067715], [0.038755, 2.88134, 10.338574], [0.038755, 2.88134, 18.609433], [2.893272, 0.027912, 6.203144], [2.893272, 0.027912, 14.474003], [5.803245, 2.96066, 6.203144], [5.803245, 2.96066, 14.474003], [5.803245, 2.96066, 22.744862], [1.084168, 1.804704, 24.277008], [1.084168, 1.804704, 32.156328], [1.084168, 1.804704, 40.035648], [4.005168, 1.116296, 25.152376], [4.005168, 1.116296, 33.031696], [4.005168, 1.116296, 40.911016], [4.005168, 1.116296, 0.437684], [1.836832, 4.725704, 24.277008], [1.836832, 4.725704, 32.156328], [1.836832, 4.725704, 40.035648], [4.757832, 4.037296, 25.152376], [4.757832, 4.037296, 33.031696], [4.757832, 4.037296, 40.911016], [4.757832, 4.037296, 0.437684], [0.693341, 0.191885, 26.684522], [0.693341, 0.191885, 34.563842], [0.693341, 0.191885, 42.443162], [2.227659, 3.112885, 26.684522], [2.227659, 3.112885, 34.563842], [2.227659, 3.112885, 42.443162], [1.084168, 1.804704, 29.092036], [1.084168, 1.804704, 36.971356], [1.084168, 1.804704, 44.850676], [4.005168, 1.116296, 28.216668], [4.005168, 1.116296, 36.095988], [4.005168, 1.116296, 43.975308], [1.836832, 4.725704, 29.092036], [1.836832, 4.725704, 36.971356], [1.836832, 4.725704, 44.850676], [4.757832, 4.037296, 28.216668], [4.757832, 4.037296, 36.095988], [4.757832, 4.037296, 43.975308], [5.148659, 5.650115, 22.744862], [5.148659, 5.650115, 30.624182], [5.148659, 5.650115, 38.503502], [5.148659, 5.650115, 46.382822], [3.614341, 2.729115, 30.624182], [3.614341, 2.729115, 38.503502], [3.614341, 2.729115, 46.382822], [-0.0, -0.0, 24.714692], [-0.0, -0.0, 32.594012], [-0.0, -0.0, 40.473332], [2.921, 2.921, 24.714692], [2.921, 2.921, 32.594012], [2.921, 2.921, 40.473332], [2.921, 2.921, 0.0], [-0.0, -0.0, 28.654352], [-0.0, -0.0, 36.533672], [-0.0, -0.0, 44.412992], [2.921, 2.921, 28.654352], [2.921, 2.921, 36.533672], [2.921, 2.921, 44.412992], [2.949501, 5.650385, 26.684522], [2.949501, 5.650385, 34.563842], [2.949501, 5.650385, 42.443162], [5.813499, 2.729385, 26.684522], [5.813499, 2.729385, 34.563842], [5.813499, 2.729385, 42.443162], [2.892499, 0.191615, 22.744862], [2.892499, 0.191615, 30.624182], [2.892499, 0.191615, 38.503502], [2.892499, 0.191615, 46.382822], [0.028501, 3.112615, 30.624182], [0.028501, 3.112615, 38.503502], [0.028501, 3.112615, 46.382822]]}, "structure_after_relaxing_A": {"symbols": ["O", "O", "O", "O", "O", "O", "O", "O", "O", "O", "O", "O", "O", "O", "O", "O", "O", "O", "O", "O", "O", "O", "O", "O", "O", "O", "O", "O", "O", "O", "O", "O", "O", "Hf", "Hf", "Hf", "Hf", "Hf", "Hf", "Hf", "Hf", "Hf", "Hf", "Hf", "Ba", "Ba", "Ba", "Sr", "Sr", "Sr", "Ba", "Ba", "Sr", "Sr", "Sr", "O", "O", "O", "O", "O", "O", "O", "O", "O", "O", "O", "O", "O", "O", "O", "O", "O", "O", "O", "O", "O", "O", "O", "O", "O", "O", "O", "O", "O", "O", "O", "O", "O", "O", "O", "O", "O", "O", "O", "Sc", "Sc", "Sc", "Sc", "Sc", "Sc", "Sc", "Sc", "Sc", "Sc", "Sc", "Sc", "Sc", "Bi", "Bi", "Bi", "Bi", "Bi", "Bi", "Bi", "Bi", "Bi", "Bi", "Bi", "Bi", "Bi"], "cell": [[5.842, 0.0, 0.0], [0.0, 5.842, 0.0], [0.0, 0.0, 48.352652]], "positions": [[1.208263, 1.668073, 47.960342], [1.337206, 1.583802, 7.99676], [1.334156, 1.575334, 16.246141], [4.291585, 1.370585, 8.272326], [4.29607, 1.373498, 16.577955], [1.585571, 4.540543, 48.095105], [1.550415, 4.471415, 8.269392], [1.545956, 4.461207, 16.497052], [4.504794, 4.258198, 8.544959], [4.489672, 4.257431, 16.814267], [0.212333, 0.247261, 2.064513], [0.160737, 0.234416, 10.338574], [0.239172, 0.163086, 18.595869], [2.600213, 2.809345, 2.095371], [2.68478, 2.762087, 10.338574], [2.617869, 2.745362, 18.597259], [1.357891, 1.54811, 4.43758], [1.337206, 1.583802, 12.680388], [1.529654, 1.369225, 21.030359], [4.319414, 1.404481, 4.097824], [4.291585, 1.370585, 12.404821], [4.495864, 1.522567, 20.473259], [1.490645, 4.428244, 4.193738], [1.550415, 4.471415, 12.407756], [1.390837, 4.257708, 20.727633], [4.462331, 4.296125, 3.879265], [4.504794, 4.258198, 12.132189], [4.402632, 4.334854, 20.32849], [5.65812, 5.623845, 6.208269], [5.681263, 5.607584, 14.474003], [3.166847, 3.07264, 6.209075], [3.15722, 3.079913, 14.474003], [3.324024, 2.762665, 22.688611], [-0.029919, -0.026999, 0.032973], [0.0, 0.0, 8.270859], [0.000601, -0.00843, 16.544504], [2.921, 2.921, 8.270859], [2.906887, 2.918892, 16.534051], [-0.006154, -0.004186, 4.15722], [0.0, 0.0, 12.406289], [-0.017101, -0.023002, 20.671394], [2.908284, 2.91758, 4.136374], [2.921, 2.921, 12.406289], [2.947099, 2.933031, 20.629951], [2.93209, 5.794956, 2.110691], [2.948728, 5.814088, 10.338574], [2.933372, 5.828403, 18.612076], [0.046639, 2.862499, 2.16722], [0.038755, 2.88134, 10.338574], [0.003595, 2.880415, 18.579607], [2.894633, 0.023341, 6.21403], [2.893272, 0.027912, 14.474003], [5.805105, 2.961162, 6.2204], [5.803245, 2.96066, 14.474003], [5.826552, 2.99193, 22.564961], [1.334027, 1.602325, 24.199794], [1.084168, 1.804704, 32.156328], [1.086516, 1.798659, 40.027424], [4.033108, 1.074741, 24.868141], [4.005168, 1.116296, 33.031696], [4.020143, 1.115591, 40.929083], [4.062295, 1.149403, 0.1042], [1.914672, 4.761319, 24.504217], [1.836832, 4.725704, 32.156328], [1.837667, 4.718965, 40.012916], [4.749828, 3.974522, 25.140921], [4.757832, 4.037296, 33.031696], [4.774778, 4.022629, 40.889695], [4.618755, 4.17208, 0.426763], [0.625626, 0.115274, 26.681427], [0.693341, 0.191885, 34.563842], [0.69072, 0.190646, 42.43731], [2.318872, 3.23313, 26.710785], [2.227659, 3.112885, 34.563842], [2.196843, 3.092222, 42.400789], [1.169875, 1.812896, 29.091774], [1.084168, 1.804704, 36.971356], [1.092794, 1.733649, 44.820299], [4.236699, 1.328813, 28.139863], [4.005168, 1.116296, 36.095988], [3.945646, 1.088079, 44.028514], [1.895685, 4.767164, 29.074868], [1.836832, 4.725704, 36.971356], [1.542872, 4.467857, 44.928341], [4.817851, 4.061695, 28.268786], [4.757832, 4.037296, 36.095988], [4.62496, 4.08447, 43.895728], [5.515922, 5.580578, 22.691927], [5.151185, 5.640826, 30.624382], [5.148659, 5.650115, 38.503502], [5.227588, 5.727502, 46.373507], [3.635107, 2.768756, 30.646909], [3.614341, 2.729115, 38.503502], [3.37668, 2.654267, 46.351364], [-0.038428, -0.06263, 24.670705], [0.0, 0.0, 32.594012], [0.026199, -0.010989, 40.474007], [2.940054, 2.93694, 24.696742], [2.921, 2.921, 32.594012], [2.919402, 2.930393, 40.464817], [3.00076, 2.991634, 0.083891], [-0.020323, 0.06168, 28.651051], [0.0, 0.0, 36.533672], [0.018261, -0.057379, 44.409796], [2.956324, 2.91001, 28.682183], [2.921, 2.921, 36.533672], [2.898715, 2.954086, 44.367652], [2.737947, 5.4835, 26.562152], [2.949501, 5.650385, 34.563842], [2.999259, 5.678586, 42.440369], [5.711128, 2.747226, 26.7886], [5.813499, 2.729385, 34.563842], [5.815246, 2.723492, 42.448716], [2.781949, 0.45171, 22.959152], [2.865825, 0.17549, 30.645202], [2.892499, 0.191615, 38.503502], [3.079879, 0.481435, 46.48039], [0.022687, 3.139059, 30.615317], [0.028501, 3.112615, 38.503502], [0.317455, 3.099003, 46.368164]]}}, "run_times": ["r²SCAN relaxation of a strained layer in the DFT code, 4 runs (20 atoms): 33 to 151 s each on 16 vCPUs (AMD EPYC, Intel Xeon).", "r²SCAN bands and permittivity of a strained layer in the DFT code, 2 runs (20 atoms): 101 to 109 s each on 16 vCPUs (AMD EPYC).", "r²SCAN, HSE06, dielectric-dependent hybrid and spin–orbit levels of a strained layer in the DFT code, 2 runs (20 atoms): 125 to 243 s each on 16 vCPUs (AMD EPYC).", "r²SCAN relaxation of the superlattice (120 atoms): 721 s on 16 vCPUs (Intel Xeon)."]}